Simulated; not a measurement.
{"title": "Dissociative adsorption, on bare GaAs(110): NH₃ dissociates at a bond to H", "sort": "dissociative adsorption", "process": "Steps of this sort occur in chemical vapour and atomic layer deposition. These molecules and this surface are one of many combinations that were calculated for comparison, and need not be a working process.", "equation": "NH₃ → NH₂* + H*", "notation": "A star marks what is bound to the surface.", "surface": "bare GaAs(110)", "molecules": ["NH₃, ammonia"], "series": [{"series": "on several surfaces: NH₃ dissociates at a bond to H", "what_changes": "the surface", "here": "bare GaAs(110)"}, {"series": "on bare GaAs(110): HY dissociates at a bond to H", "what_changes": "the molecule HY", "here": "NH₃"}], "method": {"slab": "The slab was cut from the bulk crystal, with 5 atomic layers and a bare, relaxed back. The lowest 2 are held. The cell has r²SCAN+rVV10's own lattice constants. For this record DFT relaxed all but the 24 held atoms of the slab's 60 (Ga₃₀As₃₀), in a periodic cell of 11.98 by 11.30 Å at 90° (1.35 nm²) that is 22.5 Å high.", "dft": "Plane-wave PAW DFT in our DFT code, with a cutoff of 510 eV (around which the plane waves fade out), a 2×2 mesh of k-points shifted from Γ by 0.5 and 0.5 of a step, Gaussian smearing of 0.01 eV and a dipole correction. Each gas is one molecule in a box, at the same cutoff. Structures were converged on r²SCAN+rVV10's own forces, to 0.03 eV/Å unless a doubt says otherwise, by our optimiser, in which a learned potential only chooses the next point. Each energy is then a single point with a search for lower electronic states, magnetic ones included. The values in HSE06-D3(BJ), rev-vdW-DF2, RPBE and ωB97M-V are such single points on r²SCAN+rVV10's structures, and not those methods' own minima or saddles. RPBE has no dispersion term, so can put a state that dispersion binds, as it does a large adsorbed molecule, far too high.", "search": "Paths were searched with the potential PET-MAD (PET-MAD-S 1.6, learned from r²SCAN without spin), with D3(BJ) added. From 2 choices of reacting atoms it relaxed 193 poses with the bonds half made, tried to climb from 5 of them to saddles, and drove the bonds from 20 other starts, and found 20 paths, repeats included. The choices were of these sorts: with the molecule's H brought to an As atom bonded to three Ga, and its N to a Ga atom bonded to three As, across the bond between those; with the molecule's H brought to an As atom bonded to four Ga, and its N to a Ga atom bonded to three As, across the bond between those. A second learned potential made 120 further searches for saddles and relaxed 200 poses of the adsorbed gas. 3 of the lowest paths were then tried in DFT. The record gives one that runs downhill from the gas if there is one, and otherwise the lowest, preferring those without side reactions. Each saddle has a negative curvature in DFT, and was followed down on both sides. A lower path, or another reaction altogether, may exist. Any barrier between the gas and the path's start wasn't searched for in DFT.", "zero_point_terms": "They are harmonic, from the vibrations of 10 atoms at and around the reacting bonds, with all the others held. Each is for r²SCAN+rVV10's own states, and needn't suit a method whose value is between others.", "warnings": "The optimiser's points go through the program's interface for dynamics, which can warn of a trajectory's energy whenever the search jumps to an unrelated structure. A real change of electronic state at a given structure shows against its single point, and is then listed as a doubt."}, "known_errors": ["This sort of step missed our check against measurements. Against 2 measured activation energies of water's and methanol's sticking on Si(001), with zero-point terms added, r²SCAN+rVV10 was off by 0.45 eV on average (123% of their mean size), and too low in each. On the same structures the error was 0.27 eV (74%) in HSE06-D3(BJ), 0.33 eV (92%) in rev-vdW-DF2, 0.15 eV (40%) in RPBE. An apparent activation energy of sticking is only a rough measure of the saddle's energy from the gas. No precursor was checked.", "In 97 random steps of this kind, searched with one potential, a second search with twice the tries found a path more than 0.1 eV lower, or one with no barrier, in 16, where barriers averaged 0.9 eV. Three slower ones hadn't ended, and neither search can find a mechanism that wasn't among its routes.", "On our structures, mostly of non-metals, VASP's single points repeated 133 of r²SCAN+rVV10's barriers to 0.008 eV on average (1% of their mean size), and 159 reaction energies to 0.012 eV (1%). A finer k-mesh moved such values by under 0.01 eV on average (under 1%), and by 0.17 eV at most.", "Energies are electronic ones, extrapolated to no smearing, with no zero-point, thermal or entropy terms and no spin–orbit coupling. They hold for this slab and coverage, and the slab's size wasn't varied for this case."], "reacting_bonds": {"site_and_mechanism": "with the molecule's H brought to an As atom bonded to three Ga, and its N to a Ga atom bonded to three As, across the bond between those", "bonds_to_form": ["H62–As60", "N61–Ga50"], "bonds_to_break": ["H62–N61"], "bonds_free_to_break_or_stay": ["As60–Ga50"]}, "outcome": "One saddle was found on the path.", "values": [{"quantity": "barrier", "definition": "The energy of the saddle less that of the path's start.", "eV": {"r²SCAN+rVV10": 2.11, "HSE06-D3(BJ)": 2.19, "rev-vdW-DF2": 2.0, "RPBE": 2.01, "ωB97M-V": 2.25}, "agreement": "The slab's 4 methods with dispersion span 0.25 eV, or 12% of r²SCAN+rVV10's value.", "zero_point_term_to_add_eV": {"r²SCAN+rVV10": -0.23}}, {"quantity": "saddle's energy from the gas", "definition": "The energy of the saddle less that of the reactants apart. It's negative where the saddle lies below the gas's level.", "eV": {"r²SCAN+rVV10": 0.77, "HSE06-D3(BJ)": 0.84, "rev-vdW-DF2": 0.86, "RPBE": 1.3, "ωB97M-V": 0.92}, "agreement": "The slab's 4 methods with dispersion agree on the sign, and span 0.15 eV, or 19% of r²SCAN+rVV10's value. RPBE, without dispersion, has the same sign as r²SCAN+rVV10.", "zero_point_term_to_add_eV": {"r²SCAN+rVV10": -0.11}}, {"quantity": "reverse barrier", "definition": "The energy of the saddle less that of the path's end.", "eV": {"r²SCAN+rVV10": 0.54, "HSE06-D3(BJ)": 0.57, "rev-vdW-DF2": 0.49, "RPBE": 0.48, "ωB97M-V": 0.73}, "agreement": "The slab's 4 methods with dispersion span 0.24 eV, or 44% of r²SCAN+rVV10's value.", "zero_point_term_to_add_eV": {"r²SCAN+rVV10": -0.05}}, {"quantity": "adsorption energy", "definition": "The energy of the path's start less that of the reactants apart. It's negative where the gas binds, before it reacts. Only places near the reacting sites were searched.", "eV": {"r²SCAN+rVV10": -1.34, "HSE06-D3(BJ)": -1.35, "rev-vdW-DF2": -1.14, "RPBE": -0.71, "ωB97M-V": -1.33}, "agreement": "The slab's 4 methods with dispersion agree on the sign, and span 0.21 eV, or 16% of r²SCAN+rVV10's value. RPBE, without dispersion, has the same sign as r²SCAN+rVV10.", "zero_point_term_to_add_eV": {"r²SCAN+rVV10": 0.12}}, {"quantity": "reaction energy", "definition": "The energy of the path's end less that of the reactants apart. It's negative where the step releases energy. The product is the minimum in which this path ends, and may not be the lowest.", "eV": {"r²SCAN+rVV10": 0.23, "HSE06-D3(BJ)": 0.27, "rev-vdW-DF2": 0.37, "RPBE": 0.82, "ωB97M-V": 0.19}, "agreement": "The slab's 4 methods with dispersion agree on the sign, and span 0.18 eV, or 78% of r²SCAN+rVV10's value. RPBE, without dispersion, has the same sign as r²SCAN+rVV10.", "zero_point_term_to_add_eV": {"r²SCAN+rVV10": -0.06}}, {"quantity": "reaction energy to the lowest product found", "definition": "The same equation's energy, to the lowest product of a separate search over sites and conformers, which a learned potential proposed and DFT relaxed. No path to that product was calculated. This case's series take this value. Its route or site, before it relaxed: with the molecule's H brought to an As atom bonded to three Ga, and its N to a Ga atom bonded to three As, across the bond between those. In it Ga50 is bonded to N61, As56, As44 and As60; As60 is bonded to H62, Ga54, Ga37 and Ga50; N61 is bonded to H64, H63 and Ga50; H62 is bonded to As60.", "eV": {"r²SCAN+rVV10": -0.21, "HSE06-D3(BJ)": -0.19, "rev-vdW-DF2": -0.04, "RPBE": 0.36, "ωB97M-V": -0.21}, "agreement": "The slab's 4 methods with dispersion agree on the sign, and span 0.17 eV, or 81% of r²SCAN+rVV10's value. RPBE, without dispersion, has the opposite sign to r²SCAN+rVV10."}], "rate_constants": {"about": "log₁₀ of rates in s⁻¹ over one saddle at one site, by harmonic transition-state theory. Each takes its method's energies, and r²SCAN+rVV10's quantum vibrations of the atoms that the zero-point terms cover, with those under 50 cm⁻¹ raised to that. The spread is that of the methods with dispersion. It isn't the whole error, since tunnelling, other paths, anharmonic motion and the other atoms' entropy are left out. None is given where a barrier is too low for the theory, or from a molecule that the method binds by under 3kT. They haven't been checked against measurements, and aren't rates of growth or etching.", "tables": [{"of": "From the gas over the saddle. It's for a free site and an ideal gas at 1 Torr, and holds while adsorbed molecules mostly desorb again. None is given where they would mostly fill the site.", "rates": [{"celsius": 300, "log10_per_second": {"r²SCAN+rVV10": null, "HSE06-D3(BJ)": null, "rev-vdW-DF2": -4.0, "RPBE": -7.9, "ωB97M-V": null}}, {"celsius": 400, "log10_per_second": {"r²SCAN+rVV10": -2.3, "HSE06-D3(BJ)": -2.9, "rev-vdW-DF2": -3.0, "RPBE": -6.3, "ωB97M-V": -3.5}, "spread_in_decades": 1.2}]}, {"of": "From the path's start over the saddle. The molecule can desorb instead, so this doesn't rank gases by how readily they react.", "rates": [{"celsius": 100, "log10_per_second": {"r²SCAN+rVV10": -12.5, "HSE06-D3(BJ)": -13.6, "rev-vdW-DF2": -11.0, "RPBE": -11.1, "ωB97M-V": -14.4}, "spread_in_decades": 3.4}, {"celsius": 200, "log10_per_second": {"r²SCAN+rVV10": -7.1, "HSE06-D3(BJ)": -7.9, "rev-vdW-DF2": -5.9, "RPBE": -5.9, "ωB97M-V": -8.6}, "spread_in_decades": 2.7}, {"celsius": 300, "log10_per_second": {"r²SCAN+rVV10": -3.5, "HSE06-D3(BJ)": -4.2, "rev-vdW-DF2": -2.5, "RPBE": -2.6, "ωB97M-V": -4.7}, "spread_in_decades": 2.2}, {"celsius": 400, "log10_per_second": {"r²SCAN+rVV10": -1.0, "HSE06-D3(BJ)": -1.6, "rev-vdW-DF2": -0.1, "RPBE": -0.2, "ωB97M-V": -2.0}, "spread_in_decades": 1.9}]}, {"of": "Backwards from the path's end over the saddle.", "rates": [{"celsius": 100, "log10_per_second": {"r²SCAN+rVV10": 5.7, "HSE06-D3(BJ)": 5.4, "rev-vdW-DF2": 6.4, "RPBE": 6.6, "ωB97M-V": 3.1}, "spread_in_decades": 3.3}, {"celsius": 200, "log10_per_second": {"r²SCAN+rVV10": 7.1, "HSE06-D3(BJ)": 6.8, "rev-vdW-DF2": 7.6, "RPBE": 7.8, "ωB97M-V": 5.1}, "spread_in_decades": 2.5}, {"celsius": 300, "log10_per_second": {"r²SCAN+rVV10": 8.0, "HSE06-D3(BJ)": 7.8, "rev-vdW-DF2": 8.4, "RPBE": 8.6, "ωB97M-V": 6.3}, "spread_in_decades": 2.1}, {"celsius": 400, "log10_per_second": {"r²SCAN+rVV10": 8.7, "HSE06-D3(BJ)": 8.5, "rev-vdW-DF2": 9.0, "RPBE": 9.2, "ωB97M-V": 7.2}, "spread_in_decades": 1.8}]}]}, "states": {"about": "All of these are r²SCAN+rVV10's, unless a key names another method. An atom's number is its place in the cell, and a bonded neighbour is any atom within about 1.3 times the sum of the covalent radii, which at a saddle can be a mere contact. Energies count from the surface before the step, with any arriving gas far away. An imaginary wavenumber is from DFT's curvature along a direction that the optimiser's model gave, so its size is a lower limit. Stiff vibrations are the harmonic ones above 1300 cm⁻¹, of the atoms around the reacting bonds alone. A slab's gap and edges are those of the whole thin slab at its k-points, surface states and underside included, so they aren't the material's own. Those points omit Γ, so they can overstate even the slab's gap, and serve only to compare states. Where a molecule has no bound empty level, its LUMO is a state of its box. The dipole is the whole cell's, and is positive where its positive end is on top.", "in_order": [{"state": "the surface before the step", "is": "a minimum", "lengths_Å": {"As60–Ga50": 2.42}, "bonded_neighbours_Å": {"Ga50": "As44 2.41, As60 2.42, As56 2.42", "As60": "Ga50 2.42, Ga54 2.42, Ga37 2.47"}, "bader_charges_e": {"Ga50": 0.68, "As60": -0.63}, "gap_eV": {"r²SCAN+rVV10": 1.69, "HSE06-D3(BJ)": 2.03}, "band_edges_from_the_vacuum_eV": {"r²SCAN+rVV10": {"highest_filled": -5.54, "lowest_empty": -3.85}, "HSE06-D3(BJ)": {"highest_filled": -5.7, "lowest_empty": -3.67}}, "dipole_e_Å": 0.0}, {"state": "the arriving gas", "is": "a molecule of NH₃", "lengths_Å": {"H62–N61": 1.01}, "stiff_vibrations_per_cm": [1669, 1671, 3472, 3592, 3593], "bonded_neighbours_Å": {"N61": "H63 1.01, H62 1.01, H64 1.01", "H62": "N61 1.01"}, "bader_charges_e": {"N61": -1.05, "H62": 0.35}, "homo_lumo_gap_eV": {"r²SCAN+rVV10": 6.23, "HSE06-D3(BJ)": 6.76}}, {"state": "the path's start", "is": "a minimum", "energy_eV": -1.34, "lengths_Å": {"H62–As60": 3.59, "N61–Ga50": 2.1, "H62–N61": 1.02, "As60–Ga50": 2.45}, "stiff_vibrations_per_cm": [1627, 1643, 3346, 3424, 3542], "bonded_neighbours_Å": {"Ga50": "N61 2.10, As44 2.43, As56 2.45, As60 2.45", "As60": "Ga54 2.41, Ga37 2.45, Ga50 2.45", "N61": "H62 1.02, H64 1.02, H63 1.02, Ga50 2.10", "H62": "N61 1.02"}, "bader_charges_e": {"Ga50": 0.88, "As60": -0.69, "N61": -1.15, "H62": 0.41, "sum over the atoms from the gas": 0.09}, "gap_eV": {"r²SCAN+rVV10": 1.7, "HSE06-D3(BJ)": 2.05}, "dipole_e_Å": 0.4}, {"state": "the saddle", "is": "a saddle", "energy_eV": 0.77, "lengths_Å": {"H62–As60": 1.69, "N61–Ga50": 1.89, "H62–N61": 1.56, "As60–Ga50": 3.24}, "angles_deg": {"N61–H62–As60": 171, "Ga50–As60–H62": 36, "H62–N61–Ga50": 75, "As60–Ga50–N61": 73}, "imaginary_wavenumber_per_cm": 829, "stiff_vibrations_per_cm": [1537, 3458, 3591], "bonded_neighbours_Å": {"Ga50": "N61 1.89, As56 2.37, As44 2.39", "As60": "H62 1.69, Ga54 2.39, Ga37 2.44", "N61": "H64 1.01, H63 1.02, Ga50 1.89", "H62": "As60 1.69"}, "bader_charges_e": {"Ga50": 1.01, "As60": -0.54, "N61": -1.25, "H62": 0.09, "sum over the atoms from the gas": -0.38}, "gap_eV": {"r²SCAN+rVV10": 1.65, "HSE06-D3(BJ)": 2.02}, "dipole_e_Å": 0.15}, {"state": "the path's end", "is": "a minimum", "energy_eV": 0.23, "lengths_Å": {"H62–As60": 1.54, "N61–Ga50": 1.82, "H62–N61": 2.94, "As60–Ga50": 3.23}, "stiff_vibrations_per_cm": [1544, 2015, 3529, 3638], "bonded_neighbours_Å": {"Ga50": "N61 1.82, As56 2.39, As44 2.43", "As60": "H62 1.54, Ga54 2.40, Ga37 2.46", "N61": "H64 1.01, H63 1.01, Ga50 1.82", "H62": "As60 1.54"}, "bader_charges_e": {"Ga50": 1.07, "As60": -0.17, "N61": -1.29, "H62": -0.3, "sum over the atoms from the gas": -0.83}, "gap_eV": {"r²SCAN+rVV10": 1.71, "HSE06-D3(BJ)": 2.06}, "dipole_e_Å": 0.07}]}, "structures": {"about": "Positions in Å of the reacting groups and the atoms that hold them, with the vacuum along +z. The slab is periodic in its plane, so two bonded atoms may be printed a cell apart. The minima and saddles are r²SCAN+rVV10's.", "the path's start": "Ga37 2.00 8.41 12.33; As44 3.99 4.24 12.20; Ga50 3.99 5.85 14.03; Ga54 0.01 6.05 13.80; As56 5.98 7.21 14.47; As60 2.01 7.22 14.47; N61 3.97 4.48 15.62; H62 3.90 4.95 16.52; H63 3.19 3.84 15.52; H64 4.82 3.91 15.62", "the saddle": "Ga37 2.02 8.36 12.34; As44 3.99 4.20 12.15; Ga50 4.42 5.57 14.06; Ga54 -0.10 6.13 13.83; As56 6.00 7.28 14.47; As60 1.79 7.39 14.57; N61 3.54 4.86 15.58; H62 2.61 6.00 15.06; H63 3.16 3.92 15.54; H64 3.92 5.05 16.50", "the path's end": "Ga37 1.94 8.46 12.26; As44 4.04 4.20 12.21; Ga50 4.55 5.39 14.26; Ga54 -0.10 6.08 13.78; As56 6.02 7.26 14.49; As60 1.91 7.24 14.40; N61 4.02 4.56 15.78; H62 2.71 6.14 13.68; H63 3.65 3.62 15.75; H64 4.53 4.72 16.64"}, "run_times": ["search for the step's paths with the learned potential PET-MAD and D3(BJ) (64 atoms): 1,108 s on 16 vCPUs (AMD EPYC).", "first guesses at the step's saddles with the learned potential PET-MAD and D3(BJ) (64 atoms): 125 s on 16 vCPUs (AMD EPYC).", "searches for saddles and their ends with a learned potential, and not DFT, 3 runs (64 atoms): 6 to 60 s each on one shared H100.", "turning groups about their bonds, with no energies: 2 s on 4 vCPUs (AMD EPYC).", "relaxations with a learned potential, and not DFT, 2 runs (64 atoms): 18 to 22 s each on one shared H100.", "checks of the proposed structures with the learned potential PET-MAD and D3(BJ), 2 runs (64 atoms): 16 to 53 s each on 8 vCPUs (AMD EPYC, Intel Xeon).", "r²SCAN+rVV10 relaxation in our DFT code, with the learned potential PET-MAD choosing the steps, 7 runs (60 to 64 atoms): 63 to 171 s each on 16 vCPUs (AMD EPYC, Intel Xeon).", "r²SCAN+rVV10 single point in our DFT code, with a search for lower electronic states, 10 runs (60 to 64 atoms): 91 to 451 s each on 16 vCPUs (AMD EPYC, AMD EPYC 9755, Intel Xeon, Intel Xeon 6975P-C).", "r²SCAN+rVV10 relaxation of a molecule in our DFT code, with the learned potential PET-MAD choosing the steps (4 atoms): 14 s on 8 vCPUs (AMD EPYC).", "r²SCAN+rVV10 single point of a molecule in our DFT code, with a search for lower electronic states (4 atoms): 14 s on 8 vCPUs (AMD EPYC).", "r²SCAN+rVV10 search for saddles and their ends in our DFT code, with the learned potential PET-MAD choosing the steps (64 atoms): 1,413 s on 16 vCPUs (Intel Xeon).", "search for the lowest product with the learned potential PET-MAD and D3(BJ) (64 atoms): 172 s on 16 vCPUs (AMD EPYC).", "rev-vdW-DF2 single point in our DFT code, with a search for lower electronic states, 2 runs (60 to 64 atoms): 95 to 97 s each on 16 vCPUs (Intel Xeon 6975P-C).", "RPBE single point in our DFT code, with a search for lower electronic states, 2 runs (60 to 64 atoms): 94 to 265 s each on 16 vCPUs (Intel Xeon, Intel Xeon 6975P-C).", "HSE06-D3(BJ) single point in our DFT code, with a search for lower electronic states, 2 runs (60 to 64 atoms): 21 to 23 s each on one H100.", "ωB97M-V single point in our DFT code, with a search for lower electronic states, 2 runs (60 to 64 atoms): 47 to 49 s each on one H100.", "rev-vdW-DF2 single point of a molecule in our DFT code, with a search for lower electronic states (4 atoms): 11 s on 8 vCPUs (AMD EPYC).", "RPBE single point of a molecule in our DFT code, with a search for lower electronic states (4 atoms): 7 s on 8 vCPUs (AMD EPYC).", "HSE06-D3(BJ) single point of a molecule in our DFT code, with a search for lower electronic states (4 atoms): 15 s on 8 vCPUs (AMD EPYC).", "ωB97M-V single point of a molecule in our DFT code, with a search for lower electronic states (4 atoms): 38 s on 8 vCPUs (AMD EPYC).", "rev-vdW-DF2 single points on 3 structures in our DFT code, with a search for lower electronic states (64 atoms): 362 s on 16 vCPUs (AMD EPYC 9755).", "RPBE single points on 3 structures in our DFT code, with a search for lower electronic states (64 atoms): 181 s on 16 vCPUs (AMD EPYC).", "HSE06-D3(BJ) single points on 3 structures in our DFT code, with a search for lower electronic states (64 atoms): 65 s on one H100.", "ωB97M-V single points on 3 structures in our DFT code, with a search for lower electronic states (64 atoms): 147 s on one H100.", "r²SCAN+rVV10 force constants by finite differences in our DFT code, 4 runs (60 to 64 atoms): 609 to 1,193 s each on 16 vCPUs (AMD EPYC, Intel Xeon, Intel Xeon 6975P-C).", "r²SCAN+rVV10 force constants by finite differences in our DFT code (4 atoms): 47 s on 8 vCPUs (AMD EPYC)."]}